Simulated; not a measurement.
{"fragment": "O", "formula": "O", "covered_by": "Si*, 15 in the cell, or 13.0 a nm²", "face": "NiSi(111)", "about": "Part of a network of reactions for the thermal atomic layer deposition of NiSi on itself. The slab was cut from the crystal at rev-vdW-DF2's lattice (a = 5.156, b = 3.364, c = 5.600 Å), and is 8.2 Å thick, with its lowest 57% of atoms held and Ni and Si outermost. In rev-vdW-DF2 it had the lowest surface energy, by only 1 to 3%, of 39 endings of 9 low-index faces that aren't polar, each in its smallest cell, at chemical potentials midway between those of the film's equilibria with its two neighbouring solids. In rev-vdW-DF2's tests of this slab with Cl, CO and an adatom, a finer k-mesh than the energies' moved an energy of adsorption by up to 0.01 eV (0.8%), a wider cell (where the site was the same) by 0.009 eV (0.7%), and more held layers by 0.03 eV (2.3%), where the percentages are of those energies' mean size.", "method": "Plane-wave PAW DFT in our DFT code. rev-vdW-DF2 made the structures and vibrations, from starts that learned potentials proposed, and r²SCAN+rVV10, optB88-vdW and RPBE are single points on those structures. optB88-vdW is close kin to rev-vdW-DF2, so their agreement shows little. RPBE has no dispersion, so it binds large fragments too weakly, to the slab and to each other. A star marks what is adsorbed. Energies are electronic, with no zero-point energy unless they say so. PET-MAD ran with D3 dispersion. The slab is Ni42Si48, with its lowest 51 atoms held, in a cell of 1.16 nm² by 25 Å, with a dipole correction. Its k-mesh is 2×2 shifted for structures and 3×3 shifted for energies, which are extrapolated from a Gaussian smearing of 0.2 eV. Each energy had a search for lower electronic states. rev-vdW-DF2's also tested for a magnet, and the other methods have spin only where it found one. In a bond or a structure the slab's atoms are marked (s) and the layer's (l), and z is from the slab's highest atom under the layer alone. Atoms count as bonded within 1.22 times the sum of their covalent radii plus 0.1 Å, and hollows of different stacking aren't told apart. Wavenumbers are with the slab held still, so by the reduced mass the stretch of a bond to one of its atoms is too low, by up to about half where that atom is much the lighter. The layer is held still too, so the stretch of a heavy atom's bond to one of its light atoms can be several times too low. The layer serves as the surface. Its atoms stay near their places in the lowest arrangement found in which all touch the slab, and none of the slab's moves by over about 1.8 Å. Each energy is taken against that layer alone. Whatever the equation names is added to the whole layer. Whether such a layer would form, or last at a process's temperature, isn't tested here.", "the_layer_alone_in_rev-vdW-DF2": {"copies_by_their_bonds": {"Si to 2 Si": 6, "Si to 2 Ni and 1 Si": 3, "Si to 1 Ni and 2 Si": 3, "Si to 1 Ni and 1 Si": 3}, "contacts_of_bonding_length_between_copies": {"Si–Si": 21}}, "known_errors": ["Against 9 binding energies of H, O and small molecules on Ru, Rh and Ir, derived from measurements, the mean absolute error was 0.33 eV (29% of the mean size) in rev-vdW-DF2, 0.49 (43%) in r²SCAN+rVV10, 0.33 (29%) in optB88-vdW and 0.29 (25%) in RPBE. In rev-vdW-DF2, all of them were too strong. RPBE's error is mostly that of NH₃ and two alkanes, which it binds too weakly or not at all. In rev-vdW-DF2, 7 differences between them of over 0.2 eV (0.61 on average) were 25% off, and 100% had the right sign. So rev-vdW-DF2 missed our pass mark (0.2 eV and 25%, with differences under 50% off and 85% right in sign). Trends between faces are barely tested. No measured case had a halogen, a precursor or a large ligand, or was on Mo or a compound.", "That check is of clean faces. Among spectators only two values were checked, water's binding among O on Ru and CO's barrier to burning among O on Rh (with 0.44 of a layer, against the measured 0.5), and the mean absolute error was 0.18 eV (20% of the mean size) in rev-vdW-DF2, 0.33 (37%) in r²SCAN+rVV10, 0.18 (21%) in optB88-vdW and 0.27 (30%) in RPBE. These are too few for a pass.", "A lower arrangement may exist. A fragment that is no step's reactant has seldom had such a start.", "Of 161 random states and tops on covered faces, a search twice as long from another seed found one lower by over 0.1 eV for 29 (18%), by 1.12 eV at most, and only a higher one for 25. It found one for 1 of the 2 that had none.", "In 14 random cases with no spin in the narrower cells, VASP's r²SCAN+rVV10 gave the saddles' heights over their two ends within 0.008 eV of this program's on average (1.0% of their mean size), and 0.04 eV at worst."], "search": "The learned potential PET-MAD relaxed 32 starts. Another learned potential relaxed the lowest again, with more starts. DFT relaxed 2 of the proposed structures.", "reaction": "H2O(g) → O* + H2(g)", "its_energy_eV": {"covered": {"rev-vdW-DF2": -1.37, "r²SCAN+rVV10": -1.5, "optB88-vdW": -1.51, "RPBE": -0.99, "range": "0.52 eV, 39% of their mean size (0.14 eV without RPBE)", "signs": "agree"}, "clean": {"rev-vdW-DF2": -1.29, "r²SCAN+rVV10": -1.41, "optB88-vdW": -1.39, "RPBE": -0.91}}, "rise_from_the_clean_face_eV": {"rev-vdW-DF2": -0.09, "r²SCAN+rVV10": -0.08, "optB88-vdW": -0.11, "RPBE": -0.08, "range": "0.03 eV, of values near zero (0.03 eV without RPBE)", "signs": "agree"}, "in_rev-vdW-DF2": {"bonded": "O to 2 Si", "bonded_on_the_clean_face": "O to 2 Si", "bonds_to_the_slab_Å": {"O1–Si(l)": [1.69, 1.69]}, "bader_charge_e": -1.64, "work_function_eV": {"the_layer_alone": 4.43, "with_it": 4.51}, "wavenumbers_cm-1": "239 534 638", "structure_Å": "O1 0.00 0.00 2.55; Si(l) 0.09 -1.47 1.71; Si(l) 0.77 1.17 1.61"}, "run_times": ["a search for a fragment's layers with the learned potential PET-MAD (111 atoms): 1,681 s on 16 vCPUs (AMD EPYC).", "anneals by molecular dynamics, and relaxations with a learned potential, and not DFT (105 atoms): 44 s on one shared H100.", "relaxations with a learned potential, and not DFT, 2 runs (105 to 106 atoms): 4 to 5 s each on one shared H100.", "rev-vdW-DF2 relaxation of a slab in our DFT code, 6 runs (105 to 106 atoms): 50 to 106 s each on 16 vCPUs (AMD EPYC, Intel Xeon).", "rev-vdW-DF2 single point on a slab in our DFT code, with a search for lower electronic states, 3 runs (105 to 106 atoms): 82 to 321 s each on 16 vCPUs (AMD EPYC, Intel Xeon).", "a search for a fragment's poses with the learned potential PET-MAD (106 atoms): 79 s on 16 vCPUs (AMD EPYC).", "r²SCAN+rVV10 single point on a slab in our DFT code, with a search for lower electronic states, 2 runs (105 to 106 atoms): 137 to 162 s each on 16 vCPUs (AMD EPYC).", "optB88-vdW single point on a slab in our DFT code, with a search for lower electronic states, 2 runs (105 to 106 atoms): 40 to 99 s each on 16 vCPUs (AMD EPYC, Intel Xeon).", "RPBE single point on a slab in our DFT code, with a search for lower electronic states, 2 runs (105 to 106 atoms): 33 to 43 s each on 16 vCPUs (AMD EPYC).", "rev-vdW-DF2 force constants of an adsorbate by finite differences in our DFT code (106 atoms): 139 s on 16 vCPUs (Intel Xeon)."]}